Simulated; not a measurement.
{"formula": "Ag5Te2Se", "space_group": "C2/c", "property": "relaxed structure and formation energy", "method": {"name": "r²SCAN+rVV10", "program": "dft"}, "notes": ["A learned potential took the relaxation's first steps, and DFT finished it. No distortion of lower symmetry was looked for, except any that an order of spins or orbitals brings, so the crystal may be unstable against one.", "The values with spin–orbit coupling rest on a further run, with no atom moved. All the others leave it out.", "The hull is built from a list of measured and predicted phases of these elements, in the same method. Most of those were relaxed by a learned potential and then loosely by DFT, which in a few left the potential's cell as it was.", "In our tests the cohesive energies of 22 transition metals missed by 0.4 eV per atom on average, and a compound carries its elements' errors in proportion.", "The states at the Fermi level are averaged over about 0.1 eV.", "A label such as Ag1 counts that element's sites, in the structure's order.", "The formation energy is relative to fcc Ag, trigonal Te and trigonal Se.", "Our list of phases has no other structure of this formula, so none was compared."], "structure": {"cell": {"a": 4.587, "b": 13.496, "c": 13.037, "beta": 92.46}, "sites": [["Ag", "4e", 0, 0.0345, 0.25], ["Ag", "8f", 0.137, 0.3221, 0.5712], ["Ag", "8f", 0.2444, 0.0361, 0.9536], ["Te", "8f", 0.2592, 0.1232, 0.6253], ["Se", "4e", 0, 0.6238, 0.25]], "relaxed_in": "r²SCAN+rVV10", "before_relaxation": {"source": "a calculated one from the Alexandria database", "space_group": "C2/c", "cell": {"a": 4.697, "b": 13.815, "c": 13.327, "beta": 90.04}, "sites": [["Ag", "4e", 0, 0.0337, 0.25], ["Ag", "8f", 0.1383, 0.3194, 0.5746], ["Ag", "8f", 0.2494, 0.0348, 0.9523], ["Te", "8f", 0.2468, 0.1208, 0.6197], ["Se", "4e", 0, 0.617, 0.25]]}}, "values": {"formation_energy_eV_per_atom": 0.004, "energy_above_hull_meV_per_atom": 97, "cohesive_energy_eV_per_atom": 2.94, "band_gap_eV": 0.0, "states_at_fermi_level_per_eV_per_atom": 0.51, "unenhanced_sommerfeld_coefficient_mJ_per_K2_per_mol_of_atoms": 1.21, "density_g_per_cm3": 7.2, "volume_Å3_per_atom": 25.2, "magnetic_order": "none", "formation_energy_with_spin_orbit_eV_per_atom": 0.007, "band_gap_with_spin_orbit_eV": 0.0, "states_at_fermi_level_with_spin_orbit_per_eV_per_atom": 0.51, "dimensions_of_bonding": 3, "is_polar": false, "nearest_neighbours_Å": {"Ag–Se": 2.55, "Ag–Te": 2.73}, "neighbours": {"Ag1": "2 Se at 2.59 Å (125° apart), 2 Te at 2.96 Å and 2 Ag at 2.99 Å [AgSe₂Te₂, with angles of 88, 125 and 135°]", "Ag2": "1 Se at 2.55 Å, 2 Te at 2.73 and 2.83 Å and 3 Ag (1 at 2.91, 1 at 2.96 and 1 at 3.00 Å)", "Ag3": "3 Te (1 at 2.75, 1 at 2.80 and 1 at 3.10 Å) and 5 Ag at 2.77 to 3.00 Å", "Te": "6 Ag at 2.73 to 3.10 Å", "Se": "4 Ag (2 at 2.55 and 2 at 2.59 Å)"}, "lowest_mixture_of_other_formulas": [{"formula": "Ag2Te", "space_group": "P2_1/c", "share_of_atoms": 0.562, "formation_energy_eV_per_atom": -0.081, "structure_is_from": "the Materials Project"}, {"formula": "Ag2Se", "space_group": "P2_12_12_1", "share_of_atoms": 0.375, "formation_energy_eV_per_atom": -0.125, "structure_is_from": "the Materials Project"}, {"formula": "Te", "share_of_atoms": 0.062}], "energy_above_that_mixture_meV_per_atom": 97}, "notes_on_the_results": {"notes": ["Through its 2 Te and 2 Se, Ag1 shares corners with 16 Ag (Ag–Te/Se–Ag 63 to 143°). Through its 2 Te and 1 Se, Ag2 shares an edge with 1 Ag, and corners with 11 Ag (Ag–Te/Se–Ag 61 to 147°). Through its 3 Te, Ag3 shares edges with 2 Ag, and corners with 11 Ag (Ag–Te–Ag 61 to 119°).", "No lower state came from starting with parallel or opposed spins."], "on_the_method": {"known_error": "On compounds with a large volume per atom in our tests, it missed measured formation enthalpies by 0.06 eV per atom and volumes by 1.7% on average. Its competing phases and elements may have used any of our builds. Put on one zero, their energies agreed within 0.13 meV per atom in nine of ten, but about one magnetic run in fifty ended in another state."}}, "run_times": {"relaxation_and_ground_state": ["The learned potential PET-MAD, first guess at the structure, which DFT may not use (16 atoms): 17 s on 4 vCPUs (AMD EPYC).", "r²SCAN+rVV10 single point (16 atoms, 24 k-points, spin-polarised): 44 s on 4 vCPUs (Intel Xeon).", "r²SCAN+rVV10 single point, 10 runs: from 12 s (16 atoms, 96 k-points, spin-polarised, light settings) to 53 s (32 atoms, 48 k-points, spin-polarised, light settings) on 16 vCPUs, summing to 5.2 min.", "r²SCAN+rVV10 relaxation (16 atoms, 96 k-points, 8 steps): 27 s on 16 vCPUs (Intel Xeon).", "r²SCAN+rVV10 single point with band energies (16 atoms, 108 k-points, bands at 185 k-points): 23 s on 16 vCPUs (AMD EPYC).", "r²SCAN+rVV10 single point with density of states (16 atoms, 54 k-points, 432-point k-mesh for the density of states): 21 s on 16 vCPUs (AMD EPYC).", "r²SCAN+rVV10+SOC single point with density of states (16 atoms, 54 k-points, 432-point k-mesh for the density of states): 52 s on 16 vCPUs (AMD EPYC).", "Together these used 2.0 vCPU-hours."]}}